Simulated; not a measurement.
{"material": "P6/mmm AlB₂(10-11) on Pm-3m RuAl(110)", "family": "joints between two conductors", "design": {"substrate": "RuAl", "film": "AlB2", "fit": 1}, "method": "One abrupt interface between two stoichiometric slabs in vacuum, at 0 K, with the film strained to the substrate. Each crystal was relaxed beforehand in r²SCAN+rVV10 in VASP. The learned potential PET-MAD ranked its faces and endings, and with D3 chose the arrangement, and but for a ferromagnet set the film's thinning and inner displacements and each slab's far face, which DFT holds as they are. r²SCAN+rVV10 in our DFT code (PAW, 480 eV, dipole correction) relaxed up to 6 Å on each side of the interface, and the same atoms of each slab alone, for up to three pairs of endings. The values are those of the pair with the highest work of separation less what its two cuts cost in the potential.", "check_against_measurements": {"summary": "The works were compared with published values for 30 pairs. The 6 pairs of solid elements, whose values rest on estimated surface energies, were 0.27 J/m² off (root mean square), but the 24 of a metal on a carbide, nitride or boride, mostly measured as liquid drops and then raised by 28% (the median by which the solid metals' calculated surface energies exceed their liquids' measured surface tensions), were 1.3 J/m² too high on average, and their differences hardly beat predicting none (1.15 against 1.26 J/m²). The work functions of 41 faces, nearly all of elements, were 0.31 eV off, and 0.11 eV too low on average. Works between other compounds, and the distance, are unchecked. About a fifth of the library was added after this comparison: most of its magnets, ordered alloys and semimetals, every crystal of over 24 atoms, and those with Pr, Nd or a noble gas.", "properties": {"work of separation": {"bar": "missed, with an error in a change of 1.18 J/m², against a bar of 0.45 and 1.44 for predicting no change", "least_change_taken_as_resolved": "1.45 J/m²"}, "contact potential": {"bar": "missed, with an error in a change of 0.41 eV, against a bar of 0.30 and 0.82 for predicting no change", "least_change_taken_as_resolved": "0.45 eV"}}}, "warnings": ["Nothing tests whether the two crystals would react, or whether this interface could be grown. Other faces, endings or oxygen contents can give very different values."], "substrate": {"formula": "RuAl", "space_group": "Pm-3m", "lattice_lengths_A": [2.979, 2.979, 2.979], "face": "(110)", "cells_in_the_ending": 1, "outer_planes_before_relaxing": "RuAl, RuAl at 2.1 Å", "bare_work_function_eV": 4.82}, "film": {"formula": "AlB2", "space_group": "P6/mmm", "lattice_lengths_A": [2.988, 2.988, 3.265], "face": "(10-11)", "cells_in_the_ending": 1, "outer_planes_before_relaxing": "B, Al at 0.3 Å, B at 0.7 Å, B at 2.0 Å", "bare_work_function_eV": 4.55}, "fit": "4 cells of AlB₂(10-11) on 4 of RuAl(110), with [1-210] along [001], in 50.2 Å² and 120 atoms; the film is strained by +1.1% and −0.3% in the plane and −0.4% along its normal", "values": {"work_of_separation_J_per_m2": 3.99, "shortest_distance_across_A": 2.15, "contact_potential_eV": -0.28}, "standard_errors": {}, "definitions": {"work_of_separation_J_per_m2": "The energy to part the interface into two relaxed slabs, with the film still strained.", "shortest_distance_across_A": "The shortest distance between an atom of the substrate and one of the film.", "contact_potential_eV": "The film's work function less the substrate's, on the bare faces that join."}, "search": ["the learned potential PET-MAD, with D3's dispersion, relaxed 32 placings, and has a work of separation of 4.84 J/m² for this one", "RuAl ends, before relaxing and in one cell of its face, in RuAl, RuAl at 2.1 Å", "AlB₂ ends, before relaxing and in one cell of its face, in B, Al at 0.3 Å, B at 0.7 Å, B at 2.0 Å"], "other_endings": [], "bonding": "shortest distance across 2.15 Å (B–Ru, the film's atom first); contacts within 1.17 times their covalent radii and 0.7 Å of both atoms' shortest: B–Ru 23.9 per nm² at 2.15–2.49 Å, B–Al 4.0 per nm² at 2.16 Å, Al–Ru 12.0 per nm² at 2.40–2.57 Å, Al–Al 12.0 per nm² at 2.72–2.73 Å", "structure": {"cell_A": [[5.957, 0.0, 0.0], [0.0, 8.425, 0.0], [0.0, 0.0, 35.84]], "symbols": "Ru Al Ru Al Ru Al Ru Al Ru Al Ru Al Ru Al Ru Al Ru Al Ru Al Ru Al Ru Al Ru Al Ru Al Ru Al Ru Al Ru Al Ru Al Ru Al Ru Al Ru Al Ru Al Ru Al Ru Al B Al B B Al B B Al B B Al B B Al B B Al B B Al B B Al B B Al B B Al B B Al B B Al B B Al B B Al B B Al B B Al B B Al B B Al B B Al B B Al B B Al B B Al B B Al B B Al B", "substrate_atoms": 48, "positions_from_the_learned_potential_A": [[0.0, 2.1, 6.57], [1.49, 8.42, 6.6], [0.0, 8.42, 8.68], [1.49, 2.1, 8.64], [0.0, 2.1, 10.75], [1.49, 8.42, 10.76], [0.0, 8.42, 12.86], [1.49, 2.11, 12.82], [0.0, 2.13, 14.91], [1.49, 0.0, 14.94], [0.0, 0.06, 17.22], [1.49, 2.08, 16.84], [0.0, 6.32, 6.57], [1.49, 4.21, 6.6], [0.0, 4.21, 8.68], [1.49, 6.31, 8.64], [0.0, 6.32, 10.75], [1.49, 4.21, 10.76], [0.0, 4.22, 12.86], [1.49, 6.32, 12.85], [0.0, 6.3, 14.99], [1.49, 4.22, 14.97], [5.96, 4.1, 17.41], [1.49, 6.39, 16.91], [2.98, 2.1, 6.57], [4.47, 8.42, 6.6], [2.98, 8.42, 8.68], [4.47, 2.1, 8.64], [2.98, 2.1, 10.75], [4.47, 8.42, 10.76], [2.98, 8.42, 12.86], [4.47, 2.11, 12.82], [2.98, 2.13, 14.91], [4.47, 0.0, 14.94], [2.98, 0.06, 17.22], [4.47, 2.08, 16.84], [2.98, 6.32, 6.57], [4.47, 4.21, 6.6], [2.98, 4.21, 8.68], [4.47, 6.31, 8.64], [2.98, 6.32, 10.75], [4.47, 4.21, 10.76], [2.98, 4.22, 12.86], [4.47, 6.32, 12.85], [2.98, 6.3, 14.99], [4.47, 4.22, 14.97], [2.98, 4.1, 17.41], [4.47, 6.39, 16.91], [5.96, 0.86, 29.27], [4.46, 7.6, 29.12], [4.47, 1.48, 28.77], [4.47, 2.58, 27.4], [0.0, 0.78, 27.05], [4.47, 7.35, 26.75], [4.47, 0.04, 25.42], [4.47, 2.42, 25.08], [0.0, 0.58, 24.74], [0.0, 1.67, 23.39], [4.46, 8.28, 23.04], [4.47, 2.19, 22.77], [0.0, 7.58, 21.33], [5.96, 1.46, 21.02], [4.47, 8.14, 20.61], [4.47, 0.73, 18.98], [5.96, 7.06, 19.16], [0.0, 1.63, 18.7], [1.49, 5.07, 29.27], [5.95, 3.39, 29.12], [5.96, 5.69, 28.77], [0.0, 6.79, 27.4], [1.49, 5.0, 27.05], [0.0, 3.13, 26.75], [0.0, 4.25, 25.42], [0.0, 6.63, 25.08], [1.49, 4.8, 24.74], [1.49, 5.88, 23.39], [5.95, 4.04, 23.11], [0.0, 6.49, 22.73], [1.49, 3.25, 21.46], [1.49, 5.69, 21.13], [5.96, 3.9, 20.92], [5.96, 4.9, 19.54], [1.49, 3.14, 19.3], [1.49, 5.36, 18.81], [2.98, 0.86, 29.27], [1.48, 7.6, 29.12], [1.49, 1.48, 28.77], [1.49, 2.58, 27.4], [2.98, 0.78, 27.05], [1.49, 7.35, 26.75], [1.49, 0.04, 25.42], [1.49, 2.42, 25.08], [2.98, 0.58, 24.74], [2.98, 1.67, 23.39], [1.49, 8.28, 23.04], [1.49, 2.19, 22.77], [2.98, 7.58, 21.33], [2.98, 1.46, 21.02], [1.49, 8.14, 20.61], [1.49, 0.73, 18.98], [2.98, 7.06, 19.16], [2.98, 1.63, 18.7], [4.47, 5.07, 29.27], [2.97, 3.39, 29.12], [2.98, 5.69, 28.77], [2.98, 6.79, 27.4], [4.47, 5.0, 27.05], [2.98, 3.13, 26.75], [2.98, 4.25, 25.42], [2.98, 6.63, 25.08], [4.47, 4.8, 24.74], [4.47, 5.88, 23.39], [2.97, 4.04, 23.11], [2.98, 6.49, 22.73], [4.47, 3.25, 21.46], [4.46, 5.69, 21.13], [2.98, 3.9, 20.92], [2.98, 4.9, 19.54], [4.47, 3.14, 19.3], [4.47, 5.36, 18.81]], "relaxed_positions_A": [[0.0, 2.1, 6.57], [1.49, 8.42, 6.6], [0.0, 8.42, 8.68], [1.49, 2.1, 8.64], [0.0, 2.1, 10.75], [1.49, 8.42, 10.76], [0.0, 8.42, 12.87], [1.49, 2.11, 12.8], [0.0, 2.13, 14.88], [1.49, -0.01, 14.96], [0.0, 0.08, 17.22], [1.49, 2.07, 16.81], [0.0, 6.32, 6.57], [1.49, 4.21, 6.6], [0.0, 4.21, 8.68], [1.49, 6.31, 8.64], [0.0, 6.32, 10.75], [1.49, 4.21, 10.76], [0.0, 4.23, 12.87], [1.49, 6.32, 12.86], [0.0, 6.3, 15.0], [1.49, 4.22, 15.03], [5.96, 4.04, 17.4], [1.49, 6.38, 16.95], [2.98, 2.1, 6.57], [4.47, 8.42, 6.6], [2.98, 8.42, 8.68], [4.47, 2.1, 8.64], [2.98, 2.1, 10.75], [4.47, 8.42, 10.76], [2.98, 8.42, 12.87], [4.47, 2.11, 12.8], [2.98, 2.13, 14.88], [4.47, -0.01, 14.96], [2.98, 0.08, 17.22], [4.47, 2.07, 16.81], [2.98, 6.32, 6.57], [4.47, 4.21, 6.6], [2.98, 4.21, 8.68], [4.47, 6.31, 8.64], [2.98, 6.32, 10.75], [4.47, 4.21, 10.76], [2.98, 4.23, 12.87], [4.47, 6.32, 12.86], [2.98, 6.3, 15.0], [4.47, 4.22, 15.03], [2.98, 4.04, 17.4], [4.47, 6.38, 16.95], [5.96, 0.81, 29.32], [4.46, 7.55, 29.17], [4.47, 1.43, 28.82], [4.47, 2.53, 27.44], [0.0, 0.73, 27.1], [4.47, 7.3, 26.8], [4.47, -0.01, 25.47], [4.47, 2.37, 25.12], [0.0, 0.53, 24.79], [0.0, 1.62, 23.44], [4.47, 8.25, 23.1], [4.47, 2.16, 22.81], [0.0, 7.55, 21.4], [5.96, 1.44, 21.04], [4.47, 8.12, 20.66], [4.47, 0.71, 19.07], [5.96, 7.06, 19.14], [0.0, 1.63, 18.71], [1.49, 5.02, 29.32], [5.95, 3.34, 29.17], [5.96, 5.64, 28.82], [0.0, 6.74, 27.44], [1.49, 4.95, 27.1], [0.0, 3.08, 26.8], [0.0, 4.2, 25.47], [0.0, 6.58, 25.12], [1.49, 4.75, 24.79], [1.49, 5.83, 23.44], [5.96, 4.0, 23.15], [0.0, 6.44, 22.77], [1.49, 3.25, 21.53], [1.49, 5.67, 21.14], [5.96, 3.86, 20.95], [5.96, 4.89, 19.59], [1.49, 3.16, 19.29], [1.49, 5.39, 18.86], [2.98, 0.81, 29.32], [1.48, 7.55, 29.17], [1.49, 1.43, 28.82], [1.49, 2.53, 27.44], [2.98, 0.73, 27.1], [1.49, 7.3, 26.8], [1.49, -0.01, 25.47], [1.49, 2.37, 25.12], [2.98, 0.53, 24.79], [2.98, 1.62, 23.44], [1.49, 8.25, 23.1], [1.49, 2.16, 22.81], [2.98, 7.55, 21.4], [2.98, 1.44, 21.04], [1.49, 8.12, 20.66], [1.49, 0.71, 19.07], [2.98, 7.06, 19.14], [2.98, 1.63, 18.71], [4.47, 5.02, 29.32], [2.97, 3.34, 29.17], [2.98, 5.64, 28.82], [2.98, 6.74, 27.44], [4.47, 4.95, 27.1], [2.98, 3.08, 26.8], [2.98, 4.2, 25.47], [2.98, 6.58, 25.12], [4.47, 4.75, 24.79], [4.47, 5.83, 23.44], [2.98, 4.0, 23.15], [2.98, 6.44, 22.76], [4.47, 3.25, 21.53], [4.47, 5.67, 21.14], [2.98, 3.86, 20.95], [2.98, 4.89, 19.59], [4.47, 3.16, 19.29], [4.47, 5.39, 18.86]], "largest_force_eV_per_A": 0.042}, "run_times": ["structure search with the learned potential PET-MAD and D3 (120 atoms): 216 s on 16 vCPUs (AMD EPYC).", "r²SCAN+rVV10 relaxation of a slab in our DFT code, 3 runs (48 to 120 atoms): 36 to 231 s each on 16 vCPUs (AMD EPYC, Intel Xeon).", "r²SCAN+rVV10 single point of a slab in our DFT code, 3 runs (48 to 120 atoms): 22 to 111 s each on 16 vCPUs (AMD EPYC)."]}